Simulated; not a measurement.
{"formula": "ScBi", "space_group": "Fm-3m", "property": "surface energy and work function", "of": {"face": "(1 1 0)", "termination": "half a plane of ScBi, with ScBi at 2.12 Å beneath it as cut"}, "method": {"name": "r²SCAN+rVV10 on a slab", "program": "dft", "known_error": "In our r²SCAN tests, work functions were 0.2 eV too low on average and up to 0.7 (37 faces of 16 crystals), and five elements' mean surface energies within 21% of measurement; compounds' are untested."}, "notes": ["The surface stress is rough: in our test on one face of a metal, it went from 0.8 to 1.9 N/m with the mesh and the thickness.", "The cut leaves half of one plane on each side, and a face that ends in a whole plane can have very different values.", "The cut breaks 15.8 Sc–Bi (2.99 Å) bonds per nm², for the two new faces together.", "The slab is bare and stoichiometric. A learned potential (PET-OMat) chose its cut and starting positions, from which r²SCAN+rVV10 relaxed it. A reconstruction may have been missed, and no other thickness was tried.", "The values leave out spin–orbit coupling.", "The remaining notes are on the crystal's structure and ground state.", "A real form can lie above another if it is made at high pressure or temperature. DFT can also misrank two forms, as r²SCAN puts rutile above anatase, and hcp Co above bcc."], "structure": {"cell": {"a": 5.983}, "sites": [["Sc", "4a", 0, 0, 0], ["Bi", "4b", 0.5, 0.5, 0.5]], "relaxed_in": "r²SCAN+rVV10", "starting_structure": "a calculated one from the Materials Project", "slab": {"atoms": 28, "thickness_A": 14.8, "surface_cell": {"a": 5.98, "b": 8.46, "gamma": 90.0}}}, "values": {"surface_energy_J_per_m2": 0.98, "work_function_eV": 4.24, "tensile_surface_stress_averaged_over_directions_N_per_m": 0.8, "outer_atoms_move_out_from_slab_middle_A": {"Sc": -0.35, "Bi": 0.12}}, "ground_state": {"method": "r²SCAN+rVV10", "program": "dft", "energy_above_hull_meV_per_atom": 6, "magnetic_order": "none"}, "notes_on_the_results": {"notes": ["Another cut of this face gives 1.17 J/m².", "The remaining notes are on the crystal's structure and ground state.", "The crystal lies 6 meV per atom above another structure of this formula, one from our own calculations in space group P6_3/mmc.", "Spin–orbit coupling takes the ground state's density of states at the Fermi level from 0.16 to 0.19 per eV per atom."]}, "run_times": {"this_property": ["The learned potential PET-OMat, first guess at the structure, which DFT may not use (2 atoms): 10 s on 4 vCPUs (AMD EPYC).", "The learned potential PET-OMat, screening and relaxations of candidate slabs, 3 runs (at most 112 atoms): from 19 s to 29 s (both of those: 1 face) on 16 vCPUs, summing to 72 s.", "r²SCAN+rVV10 relaxation in a fixed cell (10 atoms, 81 k-points, cell with vacuum, 4 steps): 12 s on 4 vCPUs (AMD EPYC 9R45).", "r²SCAN+rVV10 relaxation in a fixed cell, 3 runs (cell with vacuum): from 18 s (14 atoms, 63 k-points, 4 steps) to 40 s (28 atoms, 35 k-points, 5 steps) on 16 vCPUs (AMD EPYC), summing to 94 s.", "r²SCAN+rVV10 single point, 5 runs: from 14 s (2 atoms, 3,718 k-points) to 50 s (4 atoms, 2,170 k-points) on 4 vCPUs, summing to 2.7 min.", "r²SCAN+rVV10 single point, 3 runs (cell with vacuum): from 21 s (14 atoms, 130 k-points) to 65 s (20 atoms, 104 k-points) on 16 vCPUs (AMD EPYC), summing to 2.2 min.", "Together these used 91 vCPU-minutes.", "These runs were for 4 cuts of its faces together."]}}